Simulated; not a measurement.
{"capacitor": "A film of wurtzite Al₀.₆₇Sc₀.₃₃N (0001), 10 cation planes thick, at the polar bulk's lattice, between W(110) electrodes", "model": "It's a periodic stack at 0 K, which starts as one domain with abrupt, coherent interfaces, though the search may move their outermost anions. One slab of the electrode joins the film's top to the next image's bottom, which shorts the capacitor. The cell's area is 82.9 Å², each plane has 9 of the film's cations, and the electrodes are strained onto it. The alloy is one ordered arrangement, with the same composition in every layer, and its rarer cations in zigzag chains of neighbours across the film, so its gap can differ from a random alloy's. Unless a change is named, the film starts stoichiometric, in whole bilayers. Polarisation is counted from the flat, layered form's, so it points to the metal-polar face.", "method": "Plane-wave PAW DFT in VASP 6.6.1 at 520 eV, with 3 irreducible k-points, Gaussian smearing of 0.15 eV and no spin. For each face the learned potential PET-MAD proposed structures, from a basin-hopping search of the registry and the outermost atoms' places, at one orientation of the electrode. Where it found several low ones, they were ranked by three DFT steps each, in a film of 6 cation planes whose middle was held as in the bulk. The whole stack's atoms and its third cell vector were then relaxed in r²SCAN+rVV10, with PET-MAD proposing the steps. Every other method is a single point on that structure. A barrier is the distance from the Fermi level to the film's band edge, extrapolated to its outermost cations along the straight line of the electrostatic potential at its middle's atoms, whose slope is the field. In a polar (001) fluorite that line is fitted with a tail from each face, which falls to 31% a plane, so its field is the one that the middle would have without the faces' distortions. r²SCAN+rVV10's edges are those of a crystal that repeats the film's middle, on a Γ-centred mesh and without spin–orbit coupling. Each other method's edges are those, moved by its difference from r²SCAN+rVV10 in the bulk. r²SCAN+rVV10, PBEsol, LDA and RPBE, whose gaps are too small, are each self-consistent in the whole stack, as is TASK, whose gap is wider. The values with HSE06's edges keep r²SCAN+rVV10's potential and Fermi level in the stack. The polarisation is the Berry phase of the crystal that repeats the middle, and the displacement field adds the electrons' response to the film's field, by PBEsol's optical permittivity. A layer's offset is null where it lacks a fifth or more of the bulk's anions. A contact is a pair within 1.2 times the sum of its covalent radii, and isn't a bond where anions lie between two metals.", "known_errors": "These ideal interfaces miss our marks against measured ones, which are rough, oxidised and full of defects. Our 52 barriers with HSE06's edges are a mean of 0.6 eV (28%) off, counting three that we couldn't calculate as wholly wrong, and their changes between electrodes 0.47 eV (94%), with 71% of signs right. In GaN the Fermi level always came out too near the valence band, by up to 1.2 eV. In our own tests, HSE06 in the whole stack differed from its edges alone by a mean of 0.15 eV, and by up to 0.7 (25%). An electrode twice as thick moved two stacks' barriers by up to 0.07 eV (3%), and Quantum ESPRESSO matched VASP's PBEsol barriers to a mean of 0.01 eV (under 1%). The barriers' changes on switching also miss our mark. Eight are a mean of 0.7 eV (130%) from measured ones, which is worse than guessing no change. SrRuO₃'s screening length on BaTiO₃ is 2.1 and 3.4 times two measured ones. An electrode twice as thick moved two stacks' changes by 0.05 eV (14 and 10%). Faces of nearly the same energy can have very different barriers, and the search can miss a lower one. Between HfO₂, Hf₀.₅Zr₀.₅O₂ and ZrO₂ on one electrode, beyond the usual shift between those films, 30% of the barriers differed by over 0.25 eV (14% of their mean), and the worst by 2.5 eV, which can reverse the change on switching. So such a difference may come from the face that was found, and not from the film or electrode.", "numerical_checks": "The relaxation took 9 DFT points, and left a largest force of 0.055 eV/Å. A single point with spin ended with no moment over 0.05 µB. A finer k-mesh moves PBEsol's barriers by up to 0.013 eV (0.5% of its gap), and the voltage across the film from 0.473 to 0.461 V (by 3%).", "the_film's_bulk": {"lattice": "stress-free", "atoms_in_its_cell": 12, "that_cell's_r²SCAN+rVV10_edges_A": [5.636, 5.657, 4.96], "angles_deg": [90.0, 90.0, 119.9], "gaps_eV": {"r²SCAN+rVV10": 3.28, "PBEsol": 2.8, "LDA": 2.75, "RPBE": 2.94, "TASK": 3.93, "HSE06": 4.2}, "the_polar_phase's_r²SCAN+rVV10_polarisation_across_the_film_uC_per_cm2": 106.3, "its_PBEsol_optical_permittivity": 5.7}, "the_electrodes": {"crystal": "bcc W", "face": "W(110)", "r²SCAN+rVV10_bulk_a_b_c_A": [3.153, 3.153, 3.153], "principal_strains_to_fit_the_film_percent": [3.2, -4.7], "atomic_planes": 5, "atoms_in_its_first_plane": {"W": 12}}, "on_switching": {"about": "The downward state is the upward one inverted. Each polarity has its own lowest interfaces, so these include any change in their bonding or registry, which a real electrode may not follow. The effective screening length is ε₀ times the barrier's change over the displacement field's, and is negative where that bonding outweighs the imperfect screening.", "either_electrode": {"electron_barrier_with_the_polarisation_pointing_away_less_towards_it_eV": {"r²SCAN+rVV10": -0.52, "PBEsol": -0.47, "LDA": -0.46, "RPBE": -0.5, "TASK": -0.56, "the_methods_agree_in_sign": "yes", "PBEsol_on_a_finer_k-mesh": -0.46}, "r²SCAN+rVV10_effective_screening_length_A": -0.021}}, "polarised_upwards": {"outcome": "It stays polar, with 102% of the bulk's polarisation across its middle.", "between_the_outermost_cation_planes_A": 22.41, "barriers_at_the_bottom_and_top_eV": {"HSE06's edges on r²SCAN+rVV10's line-up": {"for_electrons": [1.3, 1.83], "for_holes": [2.94, 2.42]}, "r²SCAN+rVV10": {"for_electrons": [0.97, 1.49], "for_holes": [2.37, 1.84]}, "PBEsol": {"for_electrons": [0.75, 1.22], "for_holes": [2.1, 1.63]}, "LDA": {"for_electrons": [0.71, 1.17], "for_holes": [2.09, 1.63]}, "RPBE": {"for_electrons": [0.83, 1.33], "for_holes": [2.16, 1.66]}, "TASK": {"for_electrons": [1.3, 1.86], "for_holes": [2.68, 2.12]}, "PBEsol_on_a_finer_k-mesh": {"for_electrons": [0.75, 1.21], "for_holes": [2.1, 1.64]}}, "upward_field_in_the_film_MV_per_cm": {"r²SCAN+rVV10": 2.3, "PBEsol": 2.1, "LDA": 2.0, "RPBE": 2.2, "TASK": 2.5}, "r²SCAN+rVV10_in_the_middle": {"upward_polarisation_of_its_structure_at_no_field_uC_per_cm2": 108.8, "upward_displacement_field_uC_per_cm2": 109.9, "strain_across_the_film_percent": 0.3}, "r²SCAN+rVV10_cation_planes_from_the_bottom": {"height_A": [0.0, 2.49, 4.98, 7.47, 9.96, 12.44, 14.93, 17.41, 19.9, 22.41], "cations'_offset_above_their_layer's_anions_A": [0.54, 0.52, 0.52, 0.52, 0.52, 0.52, 0.52, 0.52, 0.51, 0.55], "that_offset_in_the_bulk_A": [0.5, 0.5, 0.5, 0.5, 0.5, 0.5, 0.5, 0.5, 0.5, 0.5], "states_at_the_Fermi_level_per_eV_and_cation": [0.048, 0.0048, 0.00067, 8.6e-05, 1.7e-05, 2.6e-05, 0.00022, 0.0011, 0.0089, 0.042], "cations'_mean_Bader_charge_e": [2.18, 2.22, 2.23, 2.22, 2.23, 2.23, 2.23, 2.22, 2.22, 2.08]}, "r²SCAN+rVV10_interfaces": {"bottom": {"outermost_cations_to_the_electrode's_first_plane_A": 2.57, "that_plane's_buckling_A": 0.25, "outermost_non-metals'_heights_beyond_those_cations_A": {"N": [0.12, 0.25, 0.42, 0.46, 0.62, 0.68, 0.7, 0.72, 0.91]}, "contacts_from_the_film_to_the_electrode": [{"pair": "N–W", "per_nm2": 18.1, "shortest_and_mean_A": [2.06, 2.31]}, {"pair": "Al–W", "per_nm2": 18.1, "shortest_and_mean_A": [2.68, 3.05]}, {"pair": "Sc–W", "per_nm2": 15.7, "shortest_and_mean_A": [2.7, 3.31]}], "Bader_charge_of_the_electrode's_nearer_half_e_per_nm2": 3.33, "outermost_non-metals'_mean_Bader_charges_e": {"N": -2.01}, "search": "PET-MAD relaxed 192 structures, and DFT tried 4. In J/m² over the chosen one they had 0.00, 0.02, 0.15, 0.16 in r²SCAN+rVV10, roughly, and 0.00, 0.16, 0.21, 0.25 on PET-MAD."}, "top": {"outermost_cations_to_the_electrode's_first_plane_A": 2.61, "that_plane's_buckling_A": 0.37, "outermost_non-metals'_heights_beyond_those_cations_A": {"N": [-0.65, -0.61, -0.6, -0.58, -0.56, -0.55, -0.55, -0.53, -0.3]}, "contacts_from_the_film_to_the_electrode": [{"pair": "N–W", "per_nm2": 1.2, "shortest_and_mean_A": [2.68, 2.68]}, {"pair": "Al–W", "per_nm2": 19.3, "shortest_and_mean_A": [2.75, 3.03]}, {"pair": "Sc–W", "per_nm2": 18.1, "shortest_and_mean_A": [2.79, 3.52]}], "Bader_charge_of_the_electrode's_nearer_half_e_per_nm2": -3.73, "outermost_non-metals'_mean_Bader_charges_e": {"N": -2.21}, "search": "PET-MAD relaxed 192 structures, and DFT tried 4. In J/m² over the chosen one they had 0.01, 0.00, 0.28, 0.30 in r²SCAN+rVV10, roughly, and -0.11, 0.00, 0.14, 0.14 on PET-MAD."}}, "r²SCAN+rVV10_structure": {"formula": "Sc30N90Al60W60", "cell_A": [[5.636, 0.0, 0.0], [-2.818, 14.715, 0.0], [-1.634, -2.882, 36.52]], "only_these_atoms_are_printed": "those from 0.7 Å inside the outermost cations' planes to 3.7 Å outside", "atoms_x_y_z_A": "W 4.99 0.54 -2.72; W 0.66 10.19 -2.69; W 2.32 7.74 -2.67; W -1.37 12.60 -2.64; W 1.38 5.39 -2.60; W 0.47 2.85 -2.57; W 4.30 5.25 -2.54; W 3.32 10.23 -2.52; W 1.44 12.78 -2.52; W 2.18 0.27 -2.48; W 3.15 2.83 -2.48; W -0.60 7.81 -2.46; N 4.63 1.90 -0.91; N 1.76 3.14 -0.72; N 1.77 6.69 -0.70; N -1.29 11.64 -0.68; N 1.96 9.77 -0.62; N 1.61 12.83 -0.46; N -1.00 8.02 -0.42; N 2.02 0.07 -0.25; Sc 2.72 14.62 -0.15; N -0.85 4.94 -0.12; Sc -0.16 9.87 -0.04; Sc 2.74 4.93 -0.02; Al 2.83 1.71 0.00; Al -0.15 13.04 0.01; Al 0.00 3.28 0.03; Al 2.81 8.13 0.03; Al 2.65 11.43 0.05; Al 0.02 6.57 0.09; N 0.07 6.67 21.76; N 2.89 7.98 21.81; N 0.06 12.89 21.81; N 0.01 3.11 21.83; N 2.80 1.77 21.85; N 2.63 4.87 21.86; N 2.91 11.61 21.86; N 2.55 14.71 21.89; N -0.18 9.78 22.11; Sc -0.94 4.92 22.31; Sc -0.99 14.66 22.38; Sc 1.95 9.78 22.38; Al 1.85 6.50 22.40; Al 4.59 1.64 22.41; Al 1.83 13.06 22.43; Al 1.79 3.27 22.44; Al -0.97 8.08 22.45; Al -0.95 11.48 22.50; W -0.27 9.76 24.79; W 1.71 14.70 24.92; W 2.66 2.35 25.00; W -2.16 12.25 25.00; W 0.65 12.29 25.00; W -0.17 2.47 25.01; W 3.47 4.92 25.04; W 1.61 7.38 25.06; W 0.73 4.94 25.07; W -1.20 7.32 25.08; W 2.57 9.78 25.15; W -1.15 14.67 25.16"}}, "run_times": ["r²SCAN+rVV10 relaxation of the film's bulk crystal in VASP (12 atoms): 1,844 s on 32 vCPUs (AMD EPYC).", "r²SCAN+rVV10, PBEsol, LDA, RPBE, TASK band edges of the film's bulk crystal in VASP (12 atoms): 82 s on 32 vCPUs (Intel Xeon).", "HSE06 band edges of the film's bulk crystal in VASP (12 atoms): 927 s on 32 vCPUs (AMD EPYC).", "r²SCAN+rVV10 Berry phases and PBEsol optical permittivity of the film's bulk crystal in VASP (12 atoms): 672 s on 32 vCPUs (AMD EPYC).", "r²SCAN+rVV10 relaxation of an electrode's bulk crystal in VASP (2 atoms): 181 s on 16 vCPUs (AMD EPYC).", "search for an interface's structure with the learned potential PET-MAD, 2 runs (132 atoms): 449 to 758 s each on 32 vCPUs (AMD EPYC, Intel Xeon).", "first relaxation of a capacitor with the learned potential PET-MAD, 8 runs (168 to 240 atoms): 27 to 51 s each on 8 vCPUs (AMD EPYC).", "r²SCAN+rVV10 relaxation of a capacitor in VASP, with steps from PET-MAD, 9 runs (168 to 240 atoms): 2,080 to 10,493 s each on 32 vCPUs (AMD EPYC, Intel Xeon).", "r²SCAN+rVV10 single point of a capacitor in VASP, with Bader charges by critic2 (240 atoms): 3,433 s on 32 vCPUs (AMD EPYC).", "PBEsol, LDA, RPBE single points of a capacitor in VASP (240 atoms): 2,690 s on 32 vCPUs (AMD EPYC).", "PBEsol single point of a capacitor in VASP (240 atoms): 2,144 s on 32 vCPUs (AMD EPYC).", "r²SCAN+rVV10 single point of a capacitor with spin in VASP (240 atoms): 7,286 s on 32 vCPUs (AMD EPYC).", "TASK single point of a capacitor in VASP (240 atoms): 2,840 s on 32 vCPUs (AMD EPYC).", "r²SCAN+rVV10 band edges and Berry phase of a crystal that repeats the film's middle in VASP (12 atoms): 121 s on 32 vCPUs (AMD EPYC)."]}